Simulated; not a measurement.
{"formula": "BeCN2", "space_group": "I-4m2", "property": "point defect", "of": {"defect": "interstitial H"}, "method": {"name": "HSE06 supercell at one k-point, with the atoms held where r²SCAN left them after a search in PBEsol, and corrected for its size", "program": "VASP 6.6.1, with our DFT code for the band gap and the permittivities, and pydefect 0.10.1 for the correction", "known_error": "This sort of defect wasn't checked systematically, but donors' levels deeper than 0.1 eV were 0.3 eV from measured ones on average, and anion vacancies' 0.5 eV; it binds localised holes less deeply than our study in r²SCAN, by up to 2 eV in the widest gaps."}, "notes": ["Charges from +1 to −1 were calculated, in a supercell of 80 atoms whose images lie 9.5 Å apart. There, at one mean-value k-point, away from Γ, VASP relaxed nine defect structures with PBEsol, and then, with r²SCAN, the best at each charge that the defect held. A relaxation stops, often at its first step in the second functional, once it is predicted to gain under 4 meV more in the first or 8 meV in the second, and that gain is counted. One that runs out of steps may have up to 50 meV left. The size correction (after Kumagai and Oba) uses a static permittivity of 4.4 to 10.4 by axis.", "Only its likeliest places were calculated, so a lower one may have been missed. Only the nearest neighbours are listed, so longer bonds may be left out.", "The remaining notes are on the crystal's structure and ground state.", "The gap in r²SCAN is typically 20 to 30% too narrow, by our tests."], "caution": "Some of these results are doubtful; see the notes after them.", "structure": {"cell": {"a": 2.97, "c": 8.571}, "sites": [["Be", "2a", 0, 0, 0], ["C", "2c", 0, 0.5, 0.25], ["N", "4f", 0, 0.5, 0.1076]], "relaxed_in": "r²SCAN", "starting_structure": "a calculated one from the Alexandria database"}, "values": {"host_band_gap_eV": 5.01, "stable_charges": [1, -1], "transition_levels": [{"charges": "+1/-1", "above_valence_band_eV": 2.07, "below_conduction_band_eV": 2.94}]}, "ground_state": {"method": "r²SCAN", "program": "our DFT code", "energy_above_hull_meV_per_atom": 57, "magnetic_order": "none"}, "notes_on_the_results": {"notes": ["VASP then ran HSE06 on four of the defect's structures and on the perfect cell, with the atoms held. Those are the states that were stable in r²SCAN or might become so, and the hybrid hasn't tested any other charge. The valence-band top is the perfect cell's highest level, moved by r²SCAN's step from its k-point to the true top, and the gap of 5.0 eV is HSE06's by our DFT code.", "As the Fermi level rises through the gap, the defect's charge goes from +1 to −1. (+1/−1) lies 2.07 eV above the valence-band top and 2.94 eV below the conduction-band bottom. It takes more than one electron at once (negative U), and there the charge 0 lies 0.19 eV higher.", "Counting from the valence-band top, the study from r²SCAN's energies, in the same gap, has (+1/0) unsettled at 1.78 eV; (0/−1) at 2.42 eV. That study's energy at a charge of 0 isn't plain r²SCAN's, whose self-interaction tends to spread a carrier. The trapped hole's energy is taken from its orbital, as calculated in the same structure without that carrier.", "At a charge of +1, it has 1 N at 1.08 Å. At a charge of −1, it has 1 N at 1.03 Å, and 2 C atoms have moved 0.7 Å off their sites.", "At a charge of 0, HSE06 leaves a force of 0.8 eV/Å, net of any in the perfect cell, on an atom of a localised state that misses being stable by 0.19 eV, so that state might gain up to some tenths of an eV by relaxing. With self-interaction taken out, the study in r²SCAN traps a hole 2.42 eV from the valence-band top, at a charge of 0. Methods can differ by half an eV or more on such a carrier, even on one structure.", "In r²SCAN the lowest state at a charge of −1 came from the proton's own structure, and lies 0.56 eV below the best from the other starting structures. From +1 to that state the H stays bonded to N, and the highest filled orbital then has its largest share, 64%, on one N.", "HSE06 often makes so wide a gap too narrow, by a few tenths of an eV or, in the widest, by over 2 eV, so levels may lie further from one edge or both than is given, and one just inside the true gap may be missed.", "The remaining notes are on the crystal's structure and ground state.", "The crystal lies 57 meV per atom above another structure of this formula, one from our own calculations in space group Cmc2_1."]}, "run_times": {"this_property": ["Our DFT code, r²SCAN single point (4 atoms, 243 k-points): 4 s on 4 vCPUs (AMD EPYC).", "Our DFT code, HSE06 single point with band energies (4 atoms, 147 k-points, bands at 4 k-points): 41 s on 16 vCPUs (AMD EPYC).", "Our DFT code, r²SCAN single point with band energies (4 atoms, 512 k-points, bands at 4 k-points): 4 s on 4 vCPUs (AMD EPYC).", "Our DFT code, r²SCAN DFPT Γ-point phonons, permittivity and Born charges with their ground state (4 atoms, 243 k-points, further k-points of its own for the field's response): 11 s on 4 vCPUs (AMD EPYC).", "pydefect, finite-size charge corrections, 17 runs: 2 to 8 s each on 4 vCPUs, summing to 93 s.", "Its runs, timed or not, include those on the perfect crystal, and the semilocal search for the defect's structures."]}}